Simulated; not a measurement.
{"formula": "Y2AgIn3", "space_group": "Fmmm", "property": "relaxed structure and formation energy", "method": {"name": "r²SCAN", "program": "dft", "known_error": "On alloys and other crystals with few anions or none in our tests, it missed measured formation enthalpies by 0.05 eV per atom and volumes by 1.5% on average. Its competing phases and elements may have used any of our builds. Put on one zero, their energies agreed within 0.13 meV per atom in nine of ten, but about one magnetic run in fifty ended in another state."}, "notes": ["A learned potential took the relaxation's first steps, and DFT finished it. No distortion of lower symmetry was looked for, except any that an order of spins or orbitals brings, so the crystal may be unstable against one.", "The hull is built from a list of measured and predicted phases of these elements, in the same method. Most of those were relaxed by a learned potential and then loosely by DFT, which in a few left the potential's cell as it was.", "In our tests the cohesive energies of 22 transition metals missed by 0.4 eV per atom on average, and a compound carries its elements' errors in proportion.", "The states at the Fermi level are averaged over about 0.1 eV.", "A label such as Y1 counts that element's sites, in the structure's order.", "The formation energy is relative to hcp Y (ferromagnetic in r²SCAN, unlike the real metal; the moments lower that metal by about 40 meV per Y atom), fcc Ag and tetragonal In."], "caution": "Some of these results are doubtful; see the notes after them.", "structure": {"cell": {"a": 7.223, "b": 9.688, "c": 16.765}, "sites": [["Y", "8f", 0.25, 0.25, 0.25], ["Y", "8g", 0.2463, 0, 0], ["Ag", "8i", 0, 0, 0.167], ["In", "8i", 0, 0, 0.3303], ["In", "16m", 0, 0.2455, 0.0851]], "relaxed_in": "r²SCAN", "before_relaxation": {"source": "a calculated one from the Alexandria database", "space_group": "Fmmm", "cell": {"a": 7.153, "b": 9.787, "c": 16.956}, "sites": [["Y", "8f", 0.25, 0.25, 0.25], ["Y", "8g", 0.2474, 0, 0], ["Ag", "8i", 0, 0, 0.1679], ["In", "8i", 0, 0, 0.331], ["In", "16m", 0, 0.2446, 0.0852]]}}, "values": {"formation_energy_eV_per_atom": -0.538, "energy_above_hull_meV_per_atom": 32, "cohesive_energy_eV_per_atom": 3.59, "band_gap_eV": 0.0, "states_at_fermi_level_per_eV_per_atom": 0.52, "unenhanced_sommerfeld_coefficient_mJ_per_K2_per_mol_of_atoms": 1.22, "density_g_per_cm3": 7.14, "volume_Å3_per_atom": 24.44, "magnetic_order": "ferromagnetic", "kind_of_order_is_decided_in_this_method": false, "net_moment_μB_per_formula_unit": 0.42, "dimensions_of_bonding": 3, "is_polar": false, "nearest_neighbours_Å": {"Ag–In": 2.74, "Y–In": 3.3}, "neighbours": {"Y1": "8 In (4 at 3.30 and 4 at 3.31 Å), 4 Ag at 3.33 Å and 2 Y at 3.61 Å", "Y2": "10 In (4 at 3.30, 2 at 3.38 and 4 at 3.39 Å), 2 Ag at 3.32 Å and 2 Y at 3.56 and 3.66 Å", "Ag": "3 In (1 at 2.74 and 2 at 2.75 Å) and 6 Y (2 at 3.32 and 4 at 3.33 Å)", "In1": "1 Ag at 2.74 Å, 2 In at 2.84 Å and 6 Y (4 at 3.31 and 2 at 3.38 Å)", "In2": "1 Ag at 2.75 Å, 2 In at 2.84 and 2.85 Å and 6 Y (4 at 3.30 and 2 at 3.39 Å)"}, "lowest_mixture_of_other_formulas": [{"formula": "Y3AgIn5", "space_group": "P-62m", "share_of_atoms": 0.75, "formation_energy_eV_per_atom": -0.566, "structure_is_by_analogy": true}, {"formula": "YAgIn", "space_group": "P-62m", "share_of_atoms": 0.25, "formation_energy_eV_per_atom": -0.513, "structure_is_by_analogy": true}], "energy_above_that_mixture_meV_per_atom": 15}, "notes_on_the_results": {"notes": ["The crystal lies 32 meV per atom above another structure of this formula, one built by analogy with a form of Y₂AgGa₃, in space group P3m1. That structure has a formation energy of −0.570 eV per atom and 24.8 Å³ per atom, and is listed with 6 atoms in its primitive cell. On its own mesh of k-points, that structure's gap is zero in r²SCAN.", "The magnetic order is undecided, since the lowest states are too close to rank with confidence. DFT often gives a metal weak moments that the real one lacks, so this one's may not be real."]}, "run_times": {"relaxation_and_ground_state": ["The learned potential PET-MAD, first guess at the structure, which DFT may not use (12 atoms): 13 s on 4 vCPUs (AMD EPYC).", "r²SCAN single point, 5 runs (12 atoms): from 18 s (135 k-points, light settings) to 89 s (135 k-points, spin-polarised, light settings) on 4 vCPUs (Intel Xeon), summing to 4.0 min.", "r²SCAN single point, 13 runs: from 13 s (12 atoms, 144 k-points, spin-polarised, light settings) to 4.3 min (24 atoms, 96 k-points, spin-polarised, light settings) on 16 vCPUs (Intel Xeon), summing to 13 min.", "r²SCAN relaxation, 2 runs (12 atoms, 4 steps): 18 s (144 k-points, spin-polarised) and 19 s (384 k-points) on 16 vCPUs.", "r²SCAN single point with band energies (12 atoms, 384 k-points, bands at 137 k-points, spin-polarised): 91 s on 16 vCPUs (Intel Xeon).", "Together these used 4.3 vCPU-hours."]}}